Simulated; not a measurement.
{"fragment": "Ru(CH2CHCHCH)(CO)3", "formula": "RuC7H5O3", "face": "Ru(0001)", "about": "Part of a network of reactions for the thermal atomic layer deposition of Ru on itself. The slab was cut from the crystal at rev-vdW-DF2's lattice (a = 2.711, c = 4.276 Å), and is 6.4 Å thick, with its lowest 50% of atoms held. In rev-vdW-DF2's tests of this slab with Cl, CO and an adatom, a finer k-mesh than the energies' moved an energy of adsorption by up to 0.01 eV (0.5%), a wider cell (where the site was the same) by 0.01 eV (0.6%), and more held layers by 0.07 eV (3.3%), where the percentages are of those energies' mean size.", "method": "Plane-wave PAW DFT. rev-vdW-DF2 made the structures and vibrations, from starts that learned potentials proposed, and r²SCAN+rVV10, optB88-vdW and RPBE are single points on those structures. optB88-vdW is close kin to rev-vdW-DF2, so their agreement shows little, and RPBE has no dispersion, so it binds large fragments too weakly. A star marks what is adsorbed. Each fragment is alone in its cell on a clean face, where a film that grows is crowded and rough. Energies are electronic, with no zero-point energy unless they say so. The slab is Ru100, with its lowest 50 atoms held, in a cell of 1.59 nm² by 25 Å, with a dipole correction. Its k-mesh is 2×2 shifted for structures and 3×3 shifted for energies, which are extrapolated from a Gaussian smearing of 0.2 eV. Each energy had a search for lower electronic states. rev-vdW-DF2's also tested for a magnet, and the other methods have spin only where it found one. Free molecules and solids were relaxed in rev-vdW-DF2 too, in cells and meshes of their own, and each method has one cutoff for them and the slab. Atoms count as bonded within 1.22 times the sum of their covalent radii plus 0.1 Å, and hollows of different stacking aren't told apart. Wavenumbers are with the slab held still, so by the reduced mass the stretch of a bond to one of its atoms is too low, by up to about half where that atom is much the lighter.", "search": "The learned potential PET-MAD relaxed 112 starts, which were made by docking it at random sites. It then tried 96 changes to the lowest. Another learned potential relaxed 144 more starts. DFT relaxed 5 of the proposed structures. Its state came from none of those searches' starts, but from a second search or a saddle's descent.", "known_errors": ["Against 9 binding energies of H, O and small molecules on Ru, Rh and Ir, derived from measurements, the mean absolute error was 0.33 eV (29% of the mean size) in rev-vdW-DF2, 0.49 (43%) in r²SCAN+rVV10, 0.33 (29%) in optB88-vdW and 0.29 (25%) in RPBE. In rev-vdW-DF2, all of them were too strong. RPBE's error is mostly that of NH₃ and two alkanes, which it binds too weakly or not at all. In rev-vdW-DF2, 7 differences between them of over 0.2 eV (0.61 on average) were 25% off, and 100% had the right sign. So rev-vdW-DF2 missed our pass mark (0.2 eV and 25%, with differences under 50% off and 85% right in sign). Trends between faces are barely tested. No measured case had a halogen, a precursor or a large ligand, or was on Mo or a compound.", "In all 26 whole reactions that were checked against tabulated enthalpies (of metal halides, carbonyls and RuO₄), all four methods put the way from the gaseous precursor to the film too far uphill, by a mean 1.6 to 1.9 eV a molecule (47% to 57% of the mean size). Their spread doesn't show this error, and how it's shared among the steps is unknown.", "A random 75 early fragments were searched again, about three times as hard and from another seed. In rev-vdW-DF2 that found a state over 0.1 eV lower (3% of a mean formation energy) in 6 of them, by at most 0.8 eV. The larger ones among them had had about 50 to 65 starts on PET-MAD, where later ones have 112."], "first_starts_that_became_something_else_on_PET-MAD": {"Ru(CH2CHCHCH)(CO)2* + CO*": 35, "Ru(CH2CHCHC)(CO)3* + H*": 3, "Ru(CO)3* + CH2CHCHCH*": 2, "Ru(CH2CHCHCH)(CO)* + 2 CO*": 1, "others": 2}, "formation_energy_eV": {"reaction": "Ru(solid) + 7 CH4(g) + 3 H2O(g) → Ru(CH2CHCHCH)(CO)3* + 14.5 H2(g)", "rev-vdW-DF2": 6.33, "r²SCAN+rVV10": 7.02, "optB88-vdW": 6.21, "RPBE": 9.37, "range": "3.16 eV, 44% of their mean size (0.81 eV without RPBE)", "signs": "agree"}, "in_rev-vdW-DF2": {"bonded": "Ru to 3 Ru; C to 3 Ru (×2); H to 1 Ru; C to 1 Ru (×3)", "bonds_to_the_slab_Å": {"Ru1–Ru(s)": [2.53, 2.68, 2.8], "C2–Ru(s)": [2.06, 2.14, 2.17], "H3–Ru(s)": [1.89], "C4–Ru(s)": [2.25], "C11–Ru(s)": [2.1], "C13–Ru(s)": [1.95], "C15–Ru(s)": [2.03, 2.11, 2.12]}, "own_bonds_Å": {"C2–H3": 1.19, "C2–C4": 1.45, "Ru1–C6": 2.53, "C4–C6": 1.44, "Ru1–C8": 2.21, "C6–C8": 1.4, "Ru1–C11": 1.95, "C11–O12": 1.19, "Ru1–C13": 2.14, "C13–O14": 1.18, "Ru1–O16": 2.21, "C15–O16": 1.25}, "bader_charge_e": -1.29, "bader_charges_e": {"Ru1": 0.63, "C2": -0.42, "C4": -0.09, "C6": -0.05, "C8": -0.13, "C11": 0.7, "O12": -1.11, "C13": 0.72, "O14": -1.08, "C15": 0.39, "O16": -1.08}, "work_function_eV": {"clean": 5.29, "with_it": 5.18}, "d_band_centre_of_the_bonded_atoms_when_clean_eV": -1.46, "largest_move_of_a_slab_atom_Å": 0.16, "wavenumbers_cm-1": "58 71 86 99 156 163 169 192 192 200 236 256 273 302 318 344 363 373 388 399 418 425 444 459 469 482 559 679 747 828 904 917 932 1106 1181 1207 1234 1274 1391 1396 1470 1731 1791 2122 2996 3009 3019 3110", "poses_and_their_eV_above_it_on_the_structures_mesh": [["Ru to 3 Ru; C to 3 Ru (×2); H to 1 Ru; C to 1 Ru (×3)", 0.0], ["Ru to 3 Ru; C to 3 Ru; C to 1 Ru (×4)", 0.48], ["Ru to 3 Ru; C to 3 Ru; H to 1 Ru; C to 1 Ru (×3); C to 2 Ru; O to 1 Ru", 0.48], ["Ru to 3 Ru; C to 3 Ru; C to 1 Ru (×4)", 0.5], ["Ru to 3 Ru; C to 3 Ru; C to 1 Ru (×3); C to 2 Ru; O to 1 Ru", 0.53]], "structure_Å": "Ru1 0.00 0.00 2.19; C2 -3.69 2.45 1.44; H3 -4.67 1.91 1.85; C4 -2.51 2.11 2.21; H5 -1.86 2.94 2.51; C6 -2.27 0.86 2.89; H7 -2.97 0.03 2.67; C8 -1.28 0.67 3.86; H9 -1.33 -0.23 4.48; H10 -0.80 1.54 4.31; C11 0.70 1.82 2.15; O12 1.10 2.67 2.88; C13 1.94 -0.90 2.09; O14 2.46 -1.15 3.12; C15 -1.01 -2.32 1.38; O16 -0.80 -2.03 2.58; Ru(s) 0.39 1.62 0.08; Ru(s) 1.77 -0.76 0.15; Ru(s) -0.99 -0.72 -0.02; Ru(s) -5.08 1.56 0.04; Ru(s) -2.33 1.60 0.03; Ru(s) -3.72 4.00 0.09; Ru(s) -2.37 -3.11 0.10; Ru(s) 0.40 -3.15 0.07"}, "notes_on_the_results": {"doubts": ["It has a ligand that touches its Ru only by another atom than the usual C, which is 2.66 Å away."]}, "run_times": ["a search for a fragment's poses with the learned potential PET-MAD (116 atoms): 1,524 s on 16 vCPUs (AMD EPYC).", "relaxations with a learned potential, and not DFT (116 atoms): 18 s on one shared H100.", "rev-vdW-DF2 relaxation of a slab, 6 runs (100 to 116 atoms): 82 to 742 s each on 16 vCPUs (AMD EPYC).", "rev-vdW-DF2 single point on a slab, with a search for lower electronic states, 2 runs (100 atoms): 47 to 779 s each on 16 vCPUs (AMD EPYC).", "r²SCAN+rVV10 single point on a slab, with a search for lower electronic states, 2 runs (100 to 116 atoms): 266 to 423 s each on 16 vCPUs (AMD EPYC).", "optB88-vdW single point on a slab, with a search for lower electronic states, 2 runs (100 to 116 atoms): 78 to 455 s each on 16 vCPUs (AMD EPYC, Intel Xeon).", "RPBE single point on a slab, with a search for lower electronic states, 2 runs (100 to 116 atoms): 54 to 92 s each on 16 vCPUs (AMD EPYC).", "a run of the DFT code that needed more memory (116 atoms): 1,261 s on 16 vCPUs (Intel Xeon).", "rev-vdW-DF2 single point on a slab, with a search for lower electronic states (116 atoms): 432 s on 32 vCPUs (AMD EPYC).", "rev-vdW-DF2 force constants of an adsorbate by finite differences in the DFT code, 3 runs (116 atoms): 1,519 to 2,440 s each on 16 vCPUs (AMD EPYC, Intel Xeon)."]}